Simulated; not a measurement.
{"formula": "BaSrCdAs2", "space_group": "Cmc2_1", "property": "orbital make-up of the electronic states", "method": {"name": "r²SCAN+rVV10, with Löwdin's projections of the states", "program": "our DFT code", "known_error": "In our tests on 61 crystals, our DFT code and VASP agreed within 0.05 eV on a centre and 1 point on a share nine times in ten, but another choice of orbitals often changes a share by 10 to 60% of itself, and typically moves a centre by 0.1 eV, or by 0.3 for an early metal's d and 0.7 for a metal's p."}, "notes": ["Our DFT code projects the states on free atoms' orbitals, made orthogonal by Löwdin's method, and our own script averages over energy, so counts and shares are approximate.", "A shell's centre is the mean energy of the middle 80% of its filled states, over all its element's atoms, and its marks are the means around their 10% and 90% points. Its count includes its share of the bonds, so a formally empty shell has one too.", "In our tests against measurement (in arXiv:1505.05245 and arXiv:2007.11150), r²SCAN put the d states of Zn and Cd 1.6 to 3.2 eV too high.", "Energies are from the valence-band top, and states are counted down to −17 eV. A shell may have gaps between its marks, so its centre is a mean and needn't be a level. Weight in a distant band can pull a mark far out, and the centre too.", "The shares of the highest filled and the lowest empty state are means over any states that are degenerate with them. Those within 0.3 eV can differ, since a flatter band nearby can outweigh that state.", "The rest of the states lies in shells that aren't named, such as most elements' outer s, or in no orbital, as between the atoms. At the lowest empty state it is so large that the named shells are a poor description. Most metals' empty p shells aren't projected on, so their neighbours' counts and shares take in part of that weight.", "The empty d shells of Ba and Sr are projected on for the shares, and not for the counts.", "The d shells of Ba and Sr are wide enough to take in part of the neighbours' states, so their weight in the filled states can be too high.", "These states are calculated without spin–orbit coupling, which would split Ba 5p."], "caution": "The crystal's structure or ground state is in some doubt; see the notes after the results.", "structure": {"cell": {"a": 4.53, "b": 17.587, "c": 7.545}, "sites": [["Ba", "4a", 0, 0.2022, 0], ["Sr", "4a", 0, 0.0304, 0.3249], ["Cd", "4a", 0, 0.4063, 0.1664], ["As", "4a", 0, 0.1684, 0.5716], ["As", "4a", 0, 0.441, 0.5331]], "relaxed_in": "r²SCAN+rVV10", "starting_structure": "a calculated one, made by putting other elements into a structure from the Materials Project or the Crystallography Open Database and relaxing it with the learned potential PET-OMat"}, "values": {"filled_shells": {"Ba 5p": {"electrons_per_atom": 6.0, "centre_eV": -13.33, "lower_mark_eV": -13.5, "upper_mark_eV": -12.8}, "Cd 4d": {"electrons_per_atom": 10.0, "centre_eV": -8.58, "lower_mark_eV": -9.2, "upper_mark_eV": -8.2}, "As 4s": {"electrons_per_atom": 1.8, "centre_eV": -9.78, "lower_mark_eV": -10.5, "upper_mark_eV": -7.3}, "As 4p": {"electrons_per_atom": 4.8, "centre_eV": -1.53, "lower_mark_eV": -3.4, "upper_mark_eV": -0.7}}, "shares_within_0.3_eV_of_the_valence_band_top_percent": {"As 4p": 83, "Ba 5d": 6, "Sr 4d": 6, "Cd 4d": 2, "the rest": 3}, "shares_within_0.3_eV_of_the_conduction_band_bottom_percent": {"Ba 5d": 21, "Sr 4d": 21, "As 4p": 15, "As 4s": 12, "Cd 4d": 1, "the rest": 31}, "shares_of_the_highest_filled_state_percent": {"As 4p": 89, "Sr 4d": 4, "Ba 5d": 3, "Cd 4d": 2, "the rest": 3}, "shares_of_the_lowest_empty_state_percent": {"As 4s": 23, "Sr 4d": 11, "As 4p": 10, "Ba 5d": 10, "the rest": 47}}, "ground_state": {"method": "r²SCAN+rVV10", "program": "our DFT code", "energy_above_hull_meV_per_atom": 0, "magnetic_order": "none"}, "notes_on_the_results": {"notes": ["The highest energy at which Ba 5p holds most of the states is −13.09 eV, and the next band begins 2.50 eV above that.", "The remaining notes are on the crystal's structure and ground state.", "At its size, the gap in r²SCAN+rVV10 is typically 20 to 40% too narrow, by our tests, and can be under half the real one."]}, "run_times": {"this_property": ["Our DFT code, r²SCAN+rVV10 single point with density of states, 2 runs (10 atoms, 196 k-points, 1,352-point k-mesh for the density of states): 74 s to 2.8 min each on 16 vCPUs.", "Of these, the runs added for the analysis of the shells (methods run: r²SCAN+rVV10) used 45 vCPU-minutes.", "Of these, the runs added for the analysis of the band edges (methods run: r²SCAN+rVV10) used 20 vCPU-minutes.", "A calculation may also rest on runs that weren't added for it."]}}